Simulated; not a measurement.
{"film": "amorphous In–Ga–Zn oxide (In:Ga:Zn = 3:1:1)", "defect": "an oxygen vacancy", "method": "Plane-wave PAW DFT in VASP 6.6.1, with the potentials In_d, Ga_d_GW, Zn, O and H, at 450 eV, in a periodic amorphous cell of about 72 metal atoms, made self-consistent at the one k-point (¼, ¼, ¼). Each run begins with a rough one in PBEsol, which in a charged cell gives a BRMIX warning, as it starts from neutral atoms. Every run is a single point at a structure that r²SCAN relaxed in our DFT code, in a cell that a learned potential had quenched. A defect's structure is a minimum from a search about one site. It needn't be the lowest there, nor its charge the stable one. The cell has one defect for about 100 O, and a uniform background cancels any charge. Its O are matched to the perfect film's by the least movement, which also names any vacant site, and a distance from the defect is from the nearest of that site and its H. r²SCAN and LAK are meta-GGAs, and HSE06 is a screened hybrid. A quadrupole coupling, as NMR sees it, is C_Q = eQV_zz/h, where V_zz is the largest principal value in size of the electric field gradient at the nucleus, with the atoms at rest and no spin. η is that tensor's asymmetry, from 0 to 1, and near 1 the sign of C_Q means little. Q is 2.85783 for ²H, −25.58 for ¹⁷O, 772 for ¹¹⁵In, 107 for ⁷¹Ga and 122 for ⁶⁷Zn, in mb (Pyykkö, Mol. Phys. 116, 1328, 2018), the last good to 8%. The cores are frozen, so their polarisation is left out. The atoms described are any H, any hydroxyl's O, the nearest metal to any H on metal and, where electrons are trapped, the nearby metal or pair of metals whose spheres gain most s electrons in r²SCAN. Beside an H, those must also match the metals that hold the electrons in our DFT code. If that leaves no O or no metal, the most changed one is added, which is that within 4 Å whose 1s level the defect moves most, up or down. In, Ga and Zn count as bonded to O within 2.65, 2.35 and 2.5 Å, and to H within 2.45, 2.2 and 2.25, and H to O within 1.3.", "film's_making": "The film is modelled by 8 cubic, periodic and stoichiometric cells of 168 atoms, with no surface and no hydrogen of their own. A learned potential cooled each from a melt, at 10 K/ps from 1,900 to 700 K, at no pressure. r²SCAN relaxed the cells to zero pressure, though a cube keeps a shear stress of about 1 GPa, and aged them: it put a vacancy (neutral, and +2) or a proton at each O, or a hydride beside each metal atom, relaxed, undid that and relaxed again, and kept any form that was over 0.04 eV lower with no O–O or metal–metal bond. A wider search can still find lower ones. A sputtered or ALD film isn't made so, and its structure may differ.", "known_errors": "Against PySCF's r²SCAN with all electrons in 11 small molecules, the gradients at In, Ga and Zn were on average 10 to 12% too small with the usual potentials, and 2 to 4% with semicore ones, which free the next s and p shells. With either they were about 4% too small at O, and 3% too large at H. In four cells of amorphous InGaZnO₄, semicore potentials raised In's by 10%, Ga's by 9% and Zn's by 4%. No value here is corrected for that. In five defects' cells with the usual potentials, a cutoff of 600 eV or four k-points moved an element's in r²SCAN by under 1% on average. No larger cell was tried, and no second code has repeated a film.", "lab_check": "Against seven measured couplings of Zn, Ga and O in crystalline oxides and hydroxides, r²SCAN's median miss was 20%, which misses our bar of 15%, LAK's 20% and HSE06's 18%. r²SCAN's were 20 to 26% too small at three Ga, 43% at the one Zn, and up to 17% too large at three O. With semicore potentials, which we tried afterwards, its median miss was 18%. We found none at In or H, or in a film.", "series": "Quadrupole couplings: oxygen vacancies in amorphous In–Ga–Zn oxide (In:Ga:Zn = 3:1:1)", "cell": {"name": "cell 5, site 99", "atoms_with_no_defect": "In42 Ga14 Zn14 O98", "side_Å": 13.07, "film's_density_g/cm³": 6.27}, "charge": "+2", "metals_about_the_vacant_site_in_the_perfect_film": "In3", "atoms_within_4_Å_of_the_defect_or_described_below,_by_their_numbers_in_this_cell,_xyz_in_Å": "the vacant site: 0.00 0.00 0.00; O 120: -0.95 -1.02 -1.74; In 9: 0.95 -1.60 1.59; In 16: 1.10 -0.93 -2.09; O 122: 1.80 -1.81 -0.38; O 145: 1.62 2.08 0.73; O 155: -0.78 -0.81 2.75; O 77: -1.54 2.43 -0.82; O 143: 1.91 0.94 -2.13; In 34: -1.95 0.78 -2.18; Zn 61: -1.24 -2.73 -0.57; In 5: -0.32 3.03 0.84; Zn 64: 2.94 1.39 -0.61; O 96: -0.27 1.97 2.71; O 160: 2.02 -0.23 2.72; Ga 49: 1.57 1.56 2.60; O 81: -0.47 -3.17 1.26; Zn 57: -2.23 0.63 2.65; O 136: -2.89 -2.36 0.31; O 137: -3.41 1.18 1.18", "nuclei": [{"nucleus": "¹⁷O of atom 122", "is": "the most changed O within 4 Å", "neighbours_(and_how_many_O_each_metal_has)": "In at 2.04 Å (4 O), In at 2.12 Å (5 O), In at 2.15 Å (5 O)", "from_the_defect_Å": 2.58, "in_the_perfect_film": "In at 2.05 Å (5 O), In at 2.06 Å (5 O), In at 2.28 Å (6 O)", "moved_from_there_Å": 0.26, "in_the_perfect_film_in_r²SCAN": {"C_Q_MHz": 3.38, "η": 0.81}, "C_Q_MHz": {"r²SCAN": 5.48, "LAK": 5.05, "HSE06": 5.78}, "η": {"r²SCAN": 0.13, "LAK": 0.19, "HSE06": 0.1}}, {"nucleus": "¹¹⁵In of atom 9", "is": "the most changed metal within 4 Å", "neighbours": "O at 2.08, 2.12, 2.14, 2.15 and 2.22 Å; nearest metal Zn at 3.27 Å", "from_the_defect_Å": 2.44, "in_the_perfect_film": "O at 2.12, 2.14, 2.18, 2.20, 2.28 and 2.32 Å; nearest metal Zn at 3.31 Å", "moved_from_there_Å": 0.33, "in_the_perfect_film_in_r²SCAN": {"C_Q_MHz": 127, "η": 0.52}, "C_Q_MHz": {"r²SCAN": 269, "LAK": 264, "HSE06": 284}, "η": {"r²SCAN": 0.62, "LAK": 0.62, "HSE06": 0.62}}], "other_atoms_within_4_Å": {"columns": "the atom (and its neighbours), its distance from the defect in Å, C_Q in MHz in the perfect film in r²SCAN, the same here in r²SCAN, LAK and HSE06, and η here in r²SCAN", "rows": ["O 120 (In2Zn, was In3Zn) 2.23 -1.86 3.07 2.74 3.30 0.89", "In 16 (4 O, was 5 O) 2.54 -163 200 198 211 0.43", "O 145 (In2GaZn) 2.73 1.69 2.64 2.48 2.72 0.65", "O 155 (In2Zn2) 2.97 -1.79 2.58 2.59 2.50 0.34", "O 77 (In4) 2.99 3.30 -3.33 -3.08 -3.51 0.65", "O 143 (In2Zn) 3.01 5.35 5.91 5.44 6.19 0.09", "In 34 (6 O, was 5 O) 3.03 366 -133 -131 -141 0.64", "Zn 61 (4 O) 3.05 30.9 -27.1 -27.3 -28.2 0.72", "In 5 (5 O) 3.16 -197 -162 -159 -172 0.88", "Zn 64 (4 O, was 3 O) 3.31 48.4 32.5 33.0 33.0 0.85", "O 96 (In2GaZn, was In2Ga) 3.36 4.88 4.35 4.10 4.58 0.09", "O 160 (In2Ga) 3.40 5.14 5.49 5.19 5.70 0.29", "Ga 49 (4 O) 3.42 23.1 19.4 19.7 19.8 0.20", "O 81 (In3Zn) 3.45 -1.66 -2.07 -2.01 -2.13 0.42", "Zn 57 (5 O, was 4 O) 3.52 15.2 15.7 16.1 16.1 0.60", "O 136 (In3Zn) 3.74 -2.60 2.35 2.24 2.34 0.72", "O 137 (In2Zn2, was In3Zn) 3.79 -1.41 1.92 1.77 2.03 0.35"]}, "run_times": ["r²SCAN ground state, with core levels and field gradients, in VASP, 2 runs (167 to 168 atoms): 629 to 1,169 s each on 16 vCPUs (AMD EPYC, Intel Xeon).", "LAK ground state, with core levels and field gradients, in VASP (167 atoms): 1,012 s on 16 vCPUs (AMD EPYC).", "HSE06 ground state, with core levels and field gradients, in VASP (167 atoms): 3,039 s on 16 vCPUs (AMD EPYC)."]}